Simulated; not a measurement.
{"what": "The least recoil energy that knocks SiH₃ off a surface, as in sputtering and in the ion step of plasma atomic layer etching", "surface": "Si(100)-(2×1), with one H on each dimer atom, then modified (added HCl: 6 in the cell, or 5.1 per nm²)", "kick": "It's given to the group SiH₃, led by its Si, along the outward normal. All its atoms get the same velocity, whereas a real collision usually hits one. Of a recoil of the Si alone, only 90% would be the motion of the group as a whole, so its threshold could be quite different.", "series": "Other records change the material, its ending, the modifier, its coverage, the kicked atoms or the angle.", "method": "Born–Oppenheimer molecular dynamics in plane-wave PAW DFT, with r²SCAN in VASP, a cutoff of 400 eV and no dipole correction. It has a shifted 2×2 mesh, Gaussian smearing of 0.08 eV, whose free energy it follows, and the PAW files Cl, H and Si.", "search": "The kicked atoms are given one common velocity, and the rest start still, at 0 K. Velocity Verlet moves them on VASP's forces, with no thermostat and a time step that keeps each move under about 0.1 Å. As bonds stretch, the electrons are solved again from spin-polarised starts, and a lower state is taken. A trial near the threshold then goes back to about where that state became the lower. The energy that it still gains is added to the outward motion of the kicked atoms and their ligands. A trial ends once the leading atom has turned back, or has come clear, with whatever it carries, by 2.5 Å more than the covalent radii's sum and at least 4 Å, or by 0.8 Å less once it's over the whole slab and pulled by under 0.2 eV/Å. One that does neither in 1.6 ps or 700 steps, or that nears the slab's next image, counts as not leaving. One that is clear counts as leaving if it has energy to spare. That is its kinetic energy along the normal, less the binding that remains and the numerical drift of the total energy, of which a hot molecule, or one with atoms that weren't kicked, is charged only its rise's share. The binding comes from the slab and the fragment calculated apart, each neutral and as it stands. Kicks are tried until one that takes it off and one that doesn't lie within 6%. That assumes that a stronger kick never does less, which can fail where the atom runs into others or can take them with it. Where that seemed likely, a weaker kick was tried too.", "limits": "This is one site and one direction, and counts only the first flight. What leaves is taken to be neutral, and the electrons stay in their lowest state that was found. Their total spin is free to change, which a real flight may be too quick for, and would then cost more. There are no vibrations, which would spread the threshold, and no spin–orbit coupling, which would lower it for a heavy open-shell atom. It isn't the ion energy at which sputtering begins, since an ion passes on only part of its energy, and that has to be turned outwards.", "check_against_measurements": "Three thresholds in r²SCAN were checked against electron-beam damage. A threshold's largest part is the energy to free an atom, which was checked by 24 elements' cohesive energies, without zero-point or spin–orbit terms. In r²SCAN those are a mean of 0.36 eV (6%) off, and the differences between elements 0.51 eV (25%), of which 94% have the right sign. The three thresholds meet the marks that were set beforehand, but those differences miss theirs, of 20%, so a comparison between elemental solids is rough. Si's own cohesive energy is 4.67 eV, 0.2% over its sublimation enthalpy at 298 K (CODATA, 1989). Its bonds to other elements weren't checked.", "slab": "Cl₆H₃₀Si₅₆, over 118 Å². The slab was cut from the bulk crystal, with 7 atomic layers and an H-capped back. The lowest 2 layers and their H are held. Of the surface before its modification: This is the flat monohydride, whereas a wafer that was last cleaned in HF is rougher and richer in H. The modified layer is the lowest, in r²SCAN+rVV10 in our DFT code, of those that learned potentials proposed after 11,520 trial structures. A plasma leaves a layer that is less ordered, and often thicker. Its lattice is r²SCAN+rVV10's, from our DFT code. Its free atoms were relaxed in r²SCAN in VASP, to a largest force of 0.04 eV/Å.", "threshold_in_r²SCAN": {"eV": 3.9, "between_eV": [3.836, 4.047], "found": "where the spare energy vanishes, by interpolation", "the_Si_leaves_just_above_it_as": "SiH₃", "ratio_to_the_frozen_removal_energy": 1.38}, "the_kicked_atoms": {"about": "In r²SCAN, before the kick. Bonds are judged by distance, up to 1.25 times the covalent radii's sum, but none is counted between a compound's cations, and only one for an H on a non-metal. Bader's charges scatter by about 0.1 e between like atoms, and divide a bond between the host's own atoms unreliably.", "kicked_mass_Da": 31.1, "depth_of_the_Si_under_the_highest_atom_Å": 2.39, "bonds_to_the_rest_Å": {"Si–Si": [2.35]}, "bonds_within_the_group_Å": {"Si–H": [1.48, 1.48, 1.48]}, "Bader_charges_e": {"the_kicked_Si": 1.98, "the_whole_group": 0.1, "mean_of_the_atoms_that_hold_it": {"Si": -0.04}}, "the_slab's_gap_on_these_k_points_eV": 1.92}, "frozen_removal_energy": {"about": "The energy to take the kicked atoms far away with every atom frozen, theirs and the slab's, as single points on the r²SCAN structure. The slab and the free atoms are each neutral, and each the lowest that a few starting spins led to. The other methods start from r²SCAN's electronic states, and only rVV10 has long-range dispersion. Nothing relaxes, so it's more than a desorption energy.", "eV": {"r²SCAN": 2.84, "r²SCAN+rVV10": 3.08, "PBEsol": 3.03, "RPBE": 2.27, "HSE06": 2.79}, "the_methods": "agree that it costs energy", "spread_eV": 0.81, "spread_%_of_r²SCAN's": 28.5, "moments_in_r²SCAN_μB": {"free SiH₃": 1, "the slab that is left": 1.0}}, "trials_in_r²SCAN": [{"kick_eV": 3.836, "outcome": "SiH₃ comes clear, but would fall back", "after_fs": 758, "steps_calculated": 348, "highest_rise_of_the_group's_centre_Å": 4.62, "binding_that_remains_eV": 0.02, "spare_eV": -0.08, "gained_by_changes_of_spin_state_eV": 0.04, "drift_of_the_total_energy_%_of_the_kick": 3.2}, {"kick_eV": 4.047, "outcome": "SiH₃ leaves", "after_fs": 290, "steps_calculated": 134, "highest_rise_of_the_group's_centre_Å": 4.62, "kinetic_energy_along_the_normal_eV": 0.26, "binding_that_remains_eV": 0.03, "spare_eV": 0.17, "gained_by_changes_of_spin_state_eV": 0.04, "drift_of_the_total_energy_%_of_the_kick": 1.6}, {"kick_eV": 4.27, "outcome": "SiH₃ leaves", "after_fs": 196, "steps_calculated": 91, "highest_rise_of_the_group's_centre_Å": 4.38, "kinetic_energy_along_the_normal_eV": 0.47, "binding_that_remains_eV": 0.03, "spare_eV": 0.36, "gained_by_changes_of_spin_state_eV": 0.03, "drift_of_the_total_energy_%_of_the_kick": 1.7}], "the_slowest_flight_that_left": {"about": "In r²SCAN, after the kick of 4.047 eV. The rise, the kinetic energy and the pull are along the normal, for the centre of mass of the kicked atoms with any ligands that hung on them, less any that have broken away. Their moment is that within the PAW spheres, which hold only part of it.", "columns": ["fs", "rise_Å", "kinetic_energy_eV", "the_cell's_potential_energy_eV", "pull_back_eV_per_Å", "moment_μB"], "rows": [[10.43, 0.5, 3.33, 0.69, 2.16, 0.0], [23.01, 1.02, 2.17, 1.69, 2.18, 0.0], [38.41, 1.51, 1.2, 2.51, 1.75, 0.0], [62.61, 2.04, 0.48, 3.13, 0.93, 0.19], [97.7, 2.51, 0.19, 3.31, 0.29, 0.27], [147.89, 3.01, 0.15, 3.09, -0.04, 0.32], [195.81, 3.5, 0.19, 3.19, -0.05, 0.33], [241.3, 4.02, 0.23, 3.39, -0.09, 0.33], [280.9, 4.51, 0.26, 3.22, -0.01, 0.33]], "hardest_pull_eV_per_Å": 2.28, "at_a_rise_of_Å": 0.77, "as_SiH₃_comes_clear": {"angle_from_the_normal_deg": 24, "kinetic_energy_of_its_sideways_motion_eV": 0.05, "kinetic_energy_of_its_rotation_and_vibration_eV": 0.06, "kinetic_energy_of_the_slab_eV": 0.51, "largest_move_of_an_atom_of_the_slab_Å": 1.01}}, "tests_of_the_method": {"The frozen removal energy in r²SCAN on a Γ-centred 3×3 mesh": {"eV": 2.84, "difference_eV": 0.0, "difference_%": 0.0}}, "structure": {"about": "In Å, with atoms counted from 0.", "cell": [[10.872, 0.0, 0.0], [0.0, 10.872, 0.0], [0.0, 0.0, 26.3]], "symbols": ["Si", "Si", "Si", "Si", "Si", "Si", "Si", "Si", "Si", "Si", "Si", "Si", "Si", "Si", "Si", "Si", "H", "H", "H", "H", "H", "H", "H", "H", "H", "H", "H", "H", "H", "H", "H", "H", "Si", "Si", "Si", "Si", "Si", "Si", "Si", "Si", "Si", "Si", "Si", "Si", "Si", "Si", "Si", "Si", "Si", "Si", "Si", "Si", "Si", "Si", "Si", "Si", "Si", "Si", "Si", "Si", "Si", "Si", "Si", "Si", "Si", "Si", "H", "H", "H", "H", "Cl", "Cl", "H", "H", "Cl", "H", "Si", "Si", "Si", "Si", "H", "Si", "Si", "H", "Cl", "Cl", "H", "H", "H", "H", "Cl", "H"], "positions": [[5.436, 5.436, 2.928], [8.154, 8.154, 2.928], [5.436, 0.0, 2.928], [8.154, 2.718, 2.928], [0.0, 5.436, 2.928], [2.718, 8.154, 2.928], [0.0, 0.0, 2.928], [2.718, 2.718, 2.928], [9.513, 6.795, 4.287], [1.359, 9.513, 4.287], [9.513, 1.359, 4.287], [1.359, 4.077, 4.287], [4.077, 6.795, 4.287], [6.795, 9.513, 4.287], [4.077, 1.359, 4.287], [6.795, 4.077, 4.287], [4.63, 4.63, 2.006], [6.242, 6.242, 2.006], [7.348, 7.348, 2.006], [8.959, 8.959, 2.006], [4.632, 10.068, 2.0], [6.239, 0.804, 2.0], [7.35, 1.914, 2.0], [8.957, 3.522, 2.0], [0.804, 6.239, 2.0], [10.068, 4.632, 2.0], [3.522, 8.957, 2.0], [1.914, 7.35, 2.0], [0.806, 0.806, 2.006], [10.066, 10.066, 2.006], [1.912, 1.912, 2.006], [3.524, 3.524, 2.006], [8.147, 5.436, 5.639], [0.004, 8.155, 5.648], [8.148, 0.006, 5.674], [10.892, 2.697, 5.61], [1.347, 6.791, 7.023], [4.079, 9.519, 7.0], [1.361, 1.37, 7.009], [4.103, 4.07, 7.045], [-0.039, 5.395, 8.329], [2.747, 8.139, 8.359], [4.111, 6.78, 9.738], [6.796, 9.461, 9.709], [4.04, 1.317, 9.746], [7.324, 4.58, 9.612], [2.462, 5.674, 10.996], [5.588, 8.004, 11.076], [13.586, 0.005, 5.648], [5.436, 2.716, 5.654], [13.596, -5.443, 5.671], [16.285, -2.694, 5.61], [6.789, 1.384, 7.05], [9.537, 4.036, 6.935], [6.751, -4.045, 6.946], [9.516, -1.373, 7.024], [5.431, -0.01, 8.387], [8.196, 2.753, 8.378], [5.494, -5.422, 8.374], [8.133, -2.765, 8.341], [12.187, 4.073, 9.723], [9.032, -4.577, 9.553], [12.242, -1.37, 9.675], [8.018, 0.091, 11.019], [10.658, 2.931, 11.081], [6.765, -6.563, 11.88], [6.97, 1.028, 11.512], [1.446, 6.736, 11.26], [6.597, 7.06, 11.622], [9.398, -4.208, 10.951], [7.319, -1.621, 14.097], [4.004, 6.197, 14.272], [5.358, -6.123, 12.012], [6.867, -7.954, 12.367], [0.903, 5.101, 14.064], [7.619, -5.697, 12.724], [0.006, 0.008, 8.367], [2.717, 2.714, 8.395], [2.628, 0.003, 11.089], [2.759, 4.975, 13.207], [4.896, 2.201, 10.593], [9.53, 1.367, 9.749], [8.804, -0.629, 13.102], [3.4, -0.771, 12.09], [9.262, 1.041, 14.19], [3.385, 3.043, 13.446], [4.92, 8.667, 12.214], [9.637, 3.936, 11.493], [1.7, 0.882, 11.833], [11.262, 2.392, 12.317], [10.442, -1.844, 13.114], [11.312, -2.244, 10.439]], "held_atoms": [0, 1, 2, 3, 4, 5, 6, 7, 8, 9, 10, 11, 12, 13, 14, 15, 16, 17, 18, 19, 20, 21, 22, 23, 24, 25, 26, 27, 28, 29, 30, 31], "kicked_atoms": [65, 72, 73, 75], "direction_of_the_kick": [0, 0, 1], "moves_of_over_0.2_Å_by_the_end_of_the_trial_at_4.047_eV": {"Si 65": [1.94, 0.48, 4.68], "H 68": [0.04, -0.25, -0.23], "Cl 71": [-0.74, 0.68, 0.05], "H 72": [4.2, 1.2, 4.23], "H 73": [1.19, 1.32, 2.97], "Cl 74": [-0.09, -0.24, -0.15], "H 75": [0.08, -0.05, 4.88], "Si 79": [-0.05, 0.24, 0.03], "H 83": [0.13, -0.11, -0.17], "Cl 84": [0.33, -0.23, 0.14], "Cl 85": [0.49, 0.55, 0.25], "H 86": [0.2, -0.19, -0.01], "Cl 90": [-0.14, -0.32, -0.04]}}, "run_times": ["r²SCAN relaxation in VASP (92 atoms): 372 s on 32 vCPUs (AMD EPYC).", "single point in VASP (r²SCAN), 7 runs (88 to 92 atoms): 101 to 446 s each on 32 vCPUs (AMD EPYC, Intel Xeon).", "single points of a free atom or molecule in VASP, in several spin states (r²SCAN), 4 runs (4 atoms): 52 to 98 s each on 16 vCPUs (AMD EPYC, Intel Xeon).", "a leg of a r²SCAN trajectory in VASP, 9 runs (92 atoms): 1,123 to 4,591 s each on 32 vCPUs (AMD EPYC, Intel Xeon).", "single points in VASP (r²SCAN, r²SCAN+rVV10, PBEsol, RPBE), 2 runs (88 to 92 atoms): 278 to 285 s each on 32 vCPUs (AMD EPYC, Intel Xeon).", "single points of a free atom or molecule in VASP, in several spin states (r²SCAN, r²SCAN+rVV10, PBEsol, RPBE) (4 atoms): 70 s on 16 vCPUs (Intel Xeon).", "r²SCAN single point in VASP, with Bader's charges by critic2 (92 atoms): 86 s on 32 vCPUs (AMD EPYC).", "single points in VASP (r²SCAN, HSE06), 2 runs (88 to 92 atoms): 729 to 1,871 s each on 32 vCPUs (AMD EPYC).", "single points of a free atom or molecule in VASP, in several spin states (r²SCAN, HSE06) (4 atoms): 65 s on 16 vCPUs (Intel Xeon)."]}